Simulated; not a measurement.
{"formula": "YbRu2Al10", "space_group": "Cmcm", "property": "relaxed structure and formation energy", "method": {"name": "r²SCAN", "program": "dft", "known_error": "On alloys and other crystals with few anions or none in our tests, it missed measured formation enthalpies by 0.05 eV per atom and volumes by 1.5% on average."}, "notes": ["A learned potential took the relaxation's first steps, and DFT finished it. No distortion of lower symmetry was looked for, except any that an order of spins or orbitals brings, so the crystal may be unstable against one.", "The values with spin–orbit coupling rest on a further run, with no atom moved. All the others leave it out.", "The hull is built from a list of measured and predicted phases of these elements, in the same method. Most of those were relaxed by a learned potential and then loosely by DFT, which in a few left the potential's cell as it was.", "In our tests the cohesive energies of 22 transition metals missed by 0.4 eV per atom on average, and a compound carries its elements' errors in proportion.", "The states at the Fermi level are averaged over about 0.1 eV.", "A label such as Al1 counts that element's sites, in the structure's order.", "The formation energy is relative to fcc Yb, hcp Ru and fcc Al.", "Our list of phases has no other structure of this formula, so none was compared.", "r²SCAN binds trivalent Yb too weakly, by about 0.6 eV for each Yb atom beyond its usual error, and divalent YbCl₂ by 0.4, in our tests against measurement. It also puts Yb's filled 4f levels too high, which narrows the gap of a compound of divalent Yb or closes it."], "caution": "Some of these results are doubtful; see the notes after them.", "values": {"formation_energy_eV_per_atom": -0.533, "energy_above_hull_meV_per_atom": 0, "cohesive_energy_eV_per_atom": 4.42, "band_gap_eV": 0.0, "states_at_fermi_level_per_eV_per_atom": 0.4, "unenhanced_sommerfeld_coefficient_mJ_per_K2_per_mol_of_atoms": 0.94, "density_g_per_cm3": 5.14, "volume_Å3_per_atom": 16.03, "magnetic_order": "none", "formation_energy_with_spin_orbit_eV_per_atom": -0.536, "band_gap_with_spin_orbit_eV": 0.0, "states_at_fermi_level_with_spin_orbit_per_eV_per_atom": 0.56, "dimensions_of_bonding": 3, "is_polar": false, "nearest_neighbours_Å": {"Ru–Al": 2.55, "Al–Al": 2.61, "Yb–Al": 3.15}, "neighbours": {"Yb": "14 Al at 3.15 to 3.29 Å and 4 Ru at 3.45 Å", "Ru": "10 Al at 2.55 to 2.73 Å and 2 Yb at 3.45 Å [icosahedron]", "Al1": "2 Ru at 2.56 Å, 8 Al at 2.70 to 2.85 Å and 2 Yb at 3.29 Å", "Al2": "2 Ru at 2.61 Å, 8 Al at 2.61 to 2.92 Å and 2 Yb at 3.17 and 3.18 Å [distorted icosahedron]", "Al3": "8 Al at 2.61 to 3.03 Å, 2 Ru at 2.63 Å and 1 Yb at 3.16 Å", "Al4": "9 Al at 2.64 to 3.03 Å, 2 Ru at 2.73 Å and 1 Yb at 3.15 Å", "Al5": "2 Ru at 2.55 Å, 8 Al at 2.64 to 2.84 Å and 1 Yb at 3.19 Å"}, "lowest_mixture_of_other_formulas": [{"formula": "Ru4Al13", "space_group": "C2/m", "share_of_atoms": 0.654, "formation_energy_eV_per_atom": -0.57}, {"formula": "YbAl4", "space_group": "Imma", "share_of_atoms": 0.192, "formation_energy_eV_per_atom": -0.311, "structure_is_by_analogy": true}, {"formula": "YbAl3", "space_group": "Pm-3m", "share_of_atoms": 0.154, "formation_energy_eV_per_atom": -0.387, "structure_is_from": "the Materials Project"}], "energy_above_that_mixture_meV_per_atom": -41}, "structure": {"cell": {"a": 9.021, "b": 10.209, "c": 9.052}, "sites": [["Yb", "4c", 0, 0.123, 0.25], ["Ru", "8d", 0.25, 0.25, 0], ["Al", "8e", 0.2254, 0, 0], ["Al", "8f", 0, 0.1569, 0.5992], ["Al", "8f", 0, 0.376, 0.049], ["Al", "8g", 0.1512, 0.629, 0.25], ["Al", "8g", 0.2255, 0.3632, 0.25]], "relaxed_in": "r²SCAN", "before_relaxation": {"source": "a calculated one from the Materials Project", "space_group": "Cmcm", "cell": {"a": 9.137, "b": 10.298, "c": 9.105}, "sites": [["Yb", "4c", 0, 0.1246, 0.25], ["Ru", "8d", 0.25, 0.25, 0], ["Al", "8e", 0.2254, 0, 0], ["Al", "8f", 0, 0.1558, 0.5993], ["Al", "8f", 0, 0.3757, 0.0463], ["Al", "8g", 0.1514, 0.6289, 0.25], ["Al", "8g", 0.2223, 0.3632, 0.25]]}}, "notes_on_the_results": {"notes": ["The relaxed crystal is itself among the listed phases, one from the Materials Project, and the Materials Project or the COD lists a sample in its space group.", "No lower state came from starting with parallel or opposed spins.", "Spin–orbit coupling's change in the states at the Fermi level is so large that it may come from a sharp peak in the density of states, and is then unreliable."]}, "run_times": {"relaxation_and_ground_state": ["The learned potential PET-MAD, first guess at the structure, which DFT may not use (26 atoms): 14 s on 4 vCPUs (Intel Xeon).", "r²SCAN single point (26 atoms, 32 k-points, spin-polarised): 74 s on 4 vCPUs (AMD EPYC).", "r²SCAN single point, 10 runs: from 8 s (26 atoms, 96 k-points, light settings) to 8.2 min (26 atoms, 96 k-points, spin-polarised, light settings) on 16 vCPUs (AMD EPYC), summing to 23 min.", "r²SCAN relaxation (26 atoms, 108 k-points, 6 steps): 80 s on 16 vCPUs (AMD EPYC).", "r²SCAN single point with band energies (26 atoms, 108 k-points, bands at 103 k-points): 21 s on 16 vCPUs (AMD EPYC).", "r²SCAN single point with density of states (26 atoms, 64 k-points, 512-point k-mesh for the density of states): 30 s on 16 vCPUs (AMD EPYC).", "r²SCAN+SOC single point with density of states (26 atoms, 64 k-points, 512-point k-mesh for the density of states): 6.2 min on 16 vCPUs (AMD EPYC).", "Together these used 8.6 vCPU-hours."]}}